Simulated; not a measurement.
{"formula": "AuAsSe", "space_group": "P2_1/c", "property": "relaxed structure and formation energy", "method": {"name": "r²SCAN+rVV10", "program": "dft", "known_error": "On layered crystals in our tests, it missed measured formation enthalpies by 0.08 eV per atom and volumes by 1.9% on average. Its competing phases and elements may have used any of our builds. Put on one zero, their energies agreed within 0.13 meV per atom in nine of ten, but about one magnetic run in fifty ended in another state."}, "notes": ["The values with spin–orbit coupling rest on a further run, with no atom moved. All the others leave it out.", "The hull is built from a list of measured and predicted phases of these elements, in the same method. Most of those were relaxed by a learned potential and then loosely by DFT, which in a few left the potential's cell as it was.", "In our tests the cohesive energies of 22 transition metals missed by 0.4 eV per atom on average, and a compound carries its elements' errors in proportion.", "The formation energy is relative to fcc Au, grey As and trigonal Se."], "caution": "Some of these results are doubtful; see the notes after them.", "structure": {"cell": {"a": 5.953, "b": 5.761, "c": 8.699, "beta": 109.8}, "sites": [["Au", "4e", 0.241, 0.0111, 0.2474], ["As", "4e", 0.1863, 0.0969, 0.8501], ["Se", "4e", 0.312, 0.608, 0.1516]], "relaxed_in": "r²SCAN+rVV10", "before_relaxation": {"source": "a calculated one from the Alexandria database", "space_group": "P2_1/c", "cell": {"a": 6.039, "b": 5.837, "c": 9.115, "beta": 104.18}, "sites": [["Au", "4e", 0.2418, 0.0114, 0.248], ["As", "4e", 0.1711, 0.0959, 0.8435], ["Se", "4e", 0.3271, 0.609, 0.158]]}}, "values": {"formation_energy_eV_per_atom": -0.083, "energy_above_hull_meV_per_atom": 21, "cohesive_energy_eV_per_atom": 3.28, "band_gap_eV": 0.67, "gap_is_direct": false, "least_direct_gap_eV": 0.94, "density_g_per_cm3": 8.3, "volume_Å3_per_atom": 23.39, "magnetic_order": "none", "formation_energy_with_spin_orbit_eV_per_atom": -0.089, "band_gap_with_spin_orbit_eV": 0.7, "least_direct_gap_with_spin_orbit_eV": 0.94, "dimensions_of_bonding": 2, "is_polar": false, "nearest_neighbours_Å": {"As–Se": 2.41, "Au–As": 2.47}, "neighbours": {"Au": "3 As (1 at 2.47, 1 at 2.49 and 1 at 3.40 Å) and 2 Se at 2.55 and 2.57 Å [AuAs₂Se₂ square, angles 86 to 96°; 1 more Se at 3.46 Å]", "As": "1 Se at 2.41 Å and 3 Au (1 at 2.47, 1 at 2.49 and 1 at 3.40 Å)", "Se": "1 As at 2.41 Å and 2 Au at 2.55 and 2.57 Å"}, "lowest_mixture_of_other_formulas": [{"formula": "As2Se3", "space_group": "P2_1/c", "share_of_atoms": 0.556, "formation_energy_eV_per_atom": -0.137, "structure_is_from": "the Materials Project"}, {"formula": "Au", "share_of_atoms": 0.259}, {"formula": "Au2As3", "space_group": "C2/m", "share_of_atoms": 0.185, "formation_energy_eV_per_atom": -0.018, "structure_is_by_analogy": true}], "energy_above_that_mixture_meV_per_atom": -4}, "notes_on_the_results": {"notes": ["DFT reaches this structure both by itself and after a learned potential has taken the relaxation's first steps. No distortion of lower symmetry was looked for, except any that an order of spins or orbitals brings, so the crystal may be unstable against one.", "With a gap as narrow as this crystal's, r²SCAN+rVV10 can put the wrong valley lowest, as it does in Ge.", "The strongest bonds, judged by their lengths, form layers, and the shortest contact between those is Au–As at 3.40 Å.", "The crystal lies 21 meV per atom above another structure of this formula, one from our own calculations in space group Pbca. That structure has a formation energy of −0.104 eV per atom and 23.5 Å³ per atom, and is listed with 24 atoms in its primitive cell. On its own mesh of k-points, that structure's gap is 0.8 eV in r²SCAN+rVV10 (a full calculation, which looks between those k-points, may find it up to 1 eV narrower, or closed).", "No moments survive from a start with parallel spins.", "The band gap is indirect, from a point near k = (0.4, 0, 0.02) to a point near k = (0.5, 0.3, 0). The least direct gap lies at a point near k = (0.4, 0.3, 0.1). Here k is in the reciprocal axes of the conventional cell.", "At its size, the gap in r²SCAN+rVV10 is typically 20 to 40% too narrow, by our tests, and can be under half the real one."]}, "run_times": {"relaxation_and_ground_state": ["The learned potential PET-MAD, first guess at the structure, which DFT may not use (12 atoms): 10 s on 4 vCPUs (AMD EPYC).", "r²SCAN+rVV10 single point, 3 runs (12 atoms): from 13 s (48 k-points) to 23 s (36 k-points, spin-polarised) on 4 vCPUs (AMD EPYC), summing to 56 s.", "r²SCAN+rVV10 relaxation, 3 runs (12 atoms): from 13 s (24 k-points, 9 steps) to 19 s (150 k-points, 5 steps) on 16 vCPUs (AMD EPYC), summing to 46 s.", "r²SCAN+rVV10 relaxation (12 atoms, 24 k-points, 5 steps): 21 s on 4 vCPUs (AMD EPYC).", "r²SCAN+rVV10 single point with band energies, 3 runs (12 atoms, 90 k-points): from 9 s (bands at 41 k-points) to 21 s (bands at 160 k-points) on 16 vCPUs (AMD EPYC), summing to 43 s.", "r²SCAN+rVV10+SOC single point with band energies (12 atoms, 48 k-points, bands at 17 k-points): 22 s on 16 vCPUs (AMD EPYC).", "Together these used 35 vCPU-minutes."]}}